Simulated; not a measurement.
{"material": "amorphous SiO₂/largely crystalline HfO₂ with an oxide layer of 75% La and 25% Sn", "family": "dipole layers between amorphous silica and largely crystalline hafnia", "design": {"dopant": "Sn", "codopant": "La", "share": 75}, "added_cations_1e14_per_cm2": {"La": 5.44, "Sn": 1.81}, "method": "Learned potentials made this structure. NEP89 quenched the two films, and PET-MAD relaxed them, and then, with every mass set to 25 u, melted the middle of the stack at 5000 K, held it at 3200 K for 4.5 ps, cooled it to 1400 K in 9 ps and then to 100 K, and relaxed it. r²SCAN at 500 eV (PAW, Γ point, dipole correction) then relaxed it for up to 12 steps, towards 0.12 eV/Å. Atoms tagged 0 stayed where the potentials put them, and those tagged 2 moved as one body. The undoped stacks' and crystalline oxides' values were calculated beforehand in the DFT code, with the same PAW files. A threshold shift is the vacuum step of a blank, which is the same stack with a layer of HfO₂, less this stack's.", "check_against_measurements": "This method missed its check: for six elements, differences between mean shifts were 0.32 V off, where 0.25 was allowed and predicting no change gives 0.44. That supports a large change's direction, and not its size. The other quantities are unchecked. No measured shift was compared for Sn.", "limits": "There is no silicon channel, gate metal or fixed charge, and the layer was put at the interface by hand. The potentials have no explicit long-range electrostatics. PET-MAD's energies favour large dipoles more than r²SCAN's do, so it probably exaggerates differences between layers. The slab's free faces can set its gap. The melt's height is fixed by an assumed volume for each oxide, which the added thickness mostly repeats.", "note": "This is one small glass. Its step scatters from glass to glass by 0.6 to 1.2 V, depending on the layer, so only the mean of many is a prediction. A state's shares are as the DFT code divides it among the atoms, and another division would give other shares.", "zero_of_the_shifts": "The blank only adds HfO₂ to HfO₂, which should shift nothing, yet its vacuum step lies 0.26 ± 0.05 V from that of the stack with no layer, for an unknown cause. So the zero of these shifts is unsure by about that much, and those from the blank were mostly more negative than the measured ones.", "threshold_shift_of_all_cells_V": {"mean": -0.511, "standard_error": 0.065, "cells": 123, "mean_from_the_stack_with_no_layer": -0.237}, "r2SCAN": {"vacuum_step_hafnia_less_silica_eV": -1.809, "slab_gap_eV": 1.664, "highest_filled_state_shares": {"O": 0.91, "Si": 0.04, "Hf": 0.0, "La": 0.05, "Sn": 0.0}, "lowest_empty_state_shares": {"O": 0.53, "Si": 0.01, "Hf": 0.02, "La": 0.01, "Sn": 0.42}, "threshold_shift_V": 0.132, "largest_force_left_eV_per_angstrom": 0.24, "dopants": {"La": {"effective_coordination_number": 6.11, "oxygen_bond_angstrom": 2.458, "share_of_its_oxygens_on_Si": 0.31, "share_of_its_oxygens_on_Hf": 0.76}, "Sn": {"effective_coordination_number": 4.34, "oxygen_bond_angstrom": 2.022, "share_of_its_oxygens_on_Si": 0.25, "share_of_its_oxygens_on_Hf": 0.5}}, "Si_O_Si_bridges": 43, "oxygens_on_one_Si": 10, "O_O_bonds": 0}, "structure_from_the_learned_potentials": {"cell_angstrom": [10.5, 10.5, 30.0], "elements": "O O O O Si O O Si Si Si O O Si O O O O Si Si O O O O O Si Si O Si O O O O O Si Si Si O Si Si Si Si O O O O O O Si O O O O O O O O O O Si Si Si O O Si O O Si O O O Si O O O Hf O O Hf O O O Hf O O Hf O Hf Hf O O O O Hf Hf Hf O O O Hf Hf O O O O O O O Hf Hf Hf Hf O O Hf Hf O O O O Hf O O Hf Hf O Hf O Hf O O O Hf O O O O O O Hf O O O O O O O O La O La O La La O O O O O O O O Sn Sn La La", "tags": "010010111110011101101110100110101000000001110010011010100001000001101110212112121222212221121112211222222211111112221111121121121212121222221211111111111111111111111", "positions_angstrom": [[6.782, 2.084, 7.662], [9.538, 7.224, 15.047], [2.41, 1.189, 8.459], [6.141, 0.869, 5.422], [0.91, 7.42, 11.62], [6.708, 7.78, 6.691], [4.102, 9.49, 13.847], [0.11, 0.064, 11.611], [9.516, 6.341, 9.31], [5.474, 9.019, 13.069], [2.39, 3.822, 13.371], [4.824, 8.987, 5.543], [7.979, 6.825, 7.109], [6.661, 4.31, 11.528], [4.564, 6.258, 9.99], [0.129, 7.013, 10.257], [10.348, 5.186, 8.344], [2.5, 0.387, 9.887], [9.64, 6.121, 13.878], [9.706, 1.882, 8.065], [1.409, 0.883, 10.971], [9.984, 4.723, 14.717], [8.293, 5.889, 12.965], [5.014, 4.557, 7.859], [5.261, 1.002, 11.299], [10.426, 5.354, 6.729], [1.465, 5.712, 6.277], [2.969, 4.398, 14.729], [2.208, 9.346, 9.442], [2.702, 5.34, 8.554], [8.456, 5.609, 10.265], [10.083, 3.88, 6.172], [10.258, 0.656, 13.022], [9.359, 0.531, 8.899], [7.016, 2.098, 6.049], [4.957, 0.007, 6.15], [5.346, 5.989, 5.601], [6.513, 0.741, 8.519], [1.21, 9.049, 8.182], [5.143, 7.518, 6.21], [9.977, 2.309, 6.518], [5.909, 10.335, 12.187], [0.537, 8.992, 11.76], [4.52, 4.797, 15.147], [9.336, 6.486, 6.233], [7.905, 10.429, 8.538], [3.889, 0.48, 10.647], [2.366, 6.455, 7.428], [0.948, 1.643, 6.183], [5.306, 0.646, 16.245], [6.202, 1.251, 10.008], [7.331, 5.355, 7.298], [2.633, 8.121, 16.567], [8.602, 1.874, 5.709], [4.292, 3.688, 10.21], [1.222, 7.476, 7.973], [6.362, 3.542, 5.649], [3.753, 7.246, 7.074], [2.174, 0.802, 6.863], [4.081, 6.631, 11.515], [5.979, 4.816, 6.579], [10.334, 9.829, 8.458], [5.356, 10.391, 7.748], [4.13, 4.898, 9.176], [1.809, 9.721, 6.835], [2.511, 7.09, 11.548], [5.109, 3.911, 11.635], [3.577, 0.885, 6.043], [9.461, 0.519, 10.513], [4.381, 5.217, 12.31], [8.196, 4.826, 11.682], [8.545, 7.534, 8.428], [7.624, 5.575, 22.751], [5.869, 5.614, 17.143], [2.373, 6.694, 23.048], [2.081, 9.237, 20.153], [2.327, 5.831, 15.216], [9.375, 1.442, 23.049], [9.821, 9.264, 20.597], [7.622, 8.101, 22.559], [2.326, 0.244, 16.4], [4.123, 4.11, 24.148], [4.114, 2.854, 22.565], [5.873, 8.067, 24.511], [2.372, 1.445, 23.049], [0.958, 5.832, 19.277], [5.875, 6.693, 23.043], [4.122, 9.359, 24.146], [2.376, 5.26, 24.578], [3.274, 2.226, 18.369], [8.162, 3.674, 19.662], [0.62, 8.1, 22.562], [7.813, 8.698, 20.413], [0.604, 7.6, 20.273], [3.871, 2.535, 20.263], [5.876, 5.258, 24.571], [0.621, 2.851, 22.567], [6.216, 1.779, 18.562], [2.081, 9.472, 18.022], [5.874, 1.443, 23.048], [9.374, 2.815, 24.519], [2.37, 8.067, 24.517], [5.873, 0.007, 24.574], [2.374, 0.009, 24.575], [4.122, 0.328, 22.756], [7.622, 2.851, 22.564], [2.36, 3.873, 20.558], [7.51, 1.908, 20.201], [6.166, 10.336, 18.209], [0.606, 0.32, 20.439], [4.267, 8.347, 20.338], [2.914, 5.166, 17.607], [9.26, 3.681, 11.936], [0.623, 9.356, 24.146], [7.624, 9.355, 24.144], [9.374, 0.006, 24.576], [0.002, 2.246, 15.707], [2.515, 6.877, 20.964], [5.855, 7.002, 20.946], [4.067, 6.424, 16.521], [5.163, 8.137, 16.274], [7.624, 0.326, 22.757], [3.989, 9.681, 15.763], [3.073, 5.432, 19.538], [9.372, 8.064, 24.514], [1.59, 2.095, 17.075], [0.251, 3.417, 17.983], [7.625, 4.109, 24.144], [5.698, 1.729, 21.018], [9.372, 5.258, 24.573], [8.87, 5.431, 17.267], [0.624, 4.107, 24.151], [0.533, 8.184, 18.307], [5.872, 2.818, 24.516], [7.502, 2.717, 16.218], [0.624, 0.324, 22.756], [0.625, 5.573, 22.757], [2.372, 2.818, 24.521], [9.375, 6.692, 23.044], [4.115, 8.103, 22.562], [9.342, 6.695, 20.896], [4.122, 5.577, 22.756], [9.551, 1.601, 20.913], [7.526, 9.874, 16.779], [7.889, 0.062, 19.455], [2.313, 1.303, 20.978], [4.108, 9.712, 18.43], [10.444, 4.021, 20.307], [2.776, 3.111, 15.802], [0.643, 6.314, 16.83], [7.565, 7.824, 18.706], [6.868, 5.612, 19.205], [5.089, 3.188, 16.917], [4.173, 7.07, 18.84], [6.652, 8.676, 14.088], [5.085, 2.368, 12.192], [0.341, 6.523, 12.844], [5.026, 7.801, 12.076], [0.862, 0.623, 18.516], [4.8, 4.243, 19.589], [5.885, 9.492, 20.245], [7.368, 0.706, 15.158], [9.233, 3.626, 16.491], [7.45, 7.587, 16.086], [0.351, 2.822, 13.304]]}, "structure_after_r2SCAN": {"cell_angstrom": [10.5, 10.5, 30.0], "elements": "O O O O Si O O Si Si Si O O Si O O O O Si Si O O O O O Si Si O Si O O O O O Si Si Si O Si Si Si Si O O O O O O Si O O O O O O O O O O Si Si Si O O Si O O Si O O O Si O O O Hf O O Hf O O O Hf O O Hf O Hf Hf O O O O Hf Hf Hf O O O Hf Hf O O O O O O O Hf Hf Hf Hf O O Hf Hf O O O O Hf O O Hf Hf O Hf O Hf O O O Hf O O O O O O Hf O O O O O O O O La O La O La La O O O O O O O O Sn Sn La La", "tags": "010010111110011101101110100110101000000001110010011010100001000001101110212112121222212221121112211222222211111112221111121121121212121222221211111111111111111111111", "positions_angstrom": [[6.782, 2.084, 7.662], [9.155, 7.024, 15.039], [2.41, 1.189, 8.459], [6.141, 0.869, 5.422], [0.852, 7.327, 11.659], [6.708, 7.78, 6.691], [3.861, 9.557, 13.752], [0.047, -0.048, 11.595], [9.503, 6.323, 9.291], [5.256, 9.148, 13.029], [2.245, 3.717, 13.207], [4.824, 8.987, 5.543], [7.979, 6.825, 7.109], [6.566, 4.246, 11.379], [4.532, 6.245, 10.066], [0.134, 6.897, 10.281], [10.348, 5.186, 8.344], [2.437, 0.391, 9.881], [9.424, 6.001, 13.812], [9.706, 1.882, 8.065], [1.334, 0.829, 10.99], [9.778, 4.564, 14.614], [8.114, 5.79, 12.869], [5.014, 4.557, 7.859], [5.189, 1.06, 11.238], [10.426, 5.354, 6.729], [1.465, 5.712, 6.277], [2.659, 4.216, 14.639], [2.196, 9.342, 9.452], [2.702, 5.34, 8.554], [8.387, 5.604, 10.195], [10.083, 3.88, 6.172], [10.138, 0.496, 13.015], [9.359, 0.531, 8.899], [7.016, 2.098, 6.049], [4.957, 0.007, 6.15], [5.346, 5.989, 5.601], [6.513, 0.741, 8.519], [1.21, 9.049, 8.182], [5.143, 7.518, 6.21], [9.977, 2.309, 6.518], [5.795, 10.349, 12.103], [0.511, 8.904, 11.742], [4.183, 4.557, 15.164], [9.336, 6.486, 6.233], [7.905, 10.429, 8.538], [3.813, 0.54, 10.642], [2.366, 6.455, 7.428], [0.948, 1.643, 6.183], [4.919, 0.377, 16.151], [6.168, 1.29, 9.992], [7.331, 5.355, 7.298], [2.237, 7.91, 16.473], [8.602, 1.874, 5.709], [4.191, 3.68, 10.217], [1.222, 7.476, 7.973], [6.362, 3.542, 5.649], [3.753, 7.246, 7.074], [2.174, 0.802, 6.863], [4.043, 6.586, 11.594], [5.979, 4.816, 6.579], [10.334, 9.829, 8.458], [5.356, 10.391, 7.748], [4.13, 4.898, 9.176], [1.809, 9.721, 6.835], [2.468, 7.021, 11.674], [5.028, 3.889, 11.622], [3.577, 0.885, 6.043], [9.417, 0.469, 10.516], [4.363, 5.177, 12.38], [8.085, 4.768, 11.549], [8.545, 7.534, 8.428], [7.06, 5.365, 22.667], [5.421, 5.423, 17.179], [1.808, 6.484, 22.963], [1.57, 9.023, 20.034], [2.016, 5.65, 15.132], [8.81, 1.233, 22.965], [9.324, 9.037, 20.45], [7.058, 7.891, 22.475], [1.903, 0.02, 16.299], [3.558, 3.9, 24.063], [3.55, 2.644, 22.48], [5.309, 7.857, 24.426], [1.808, 1.235, 22.965], [0.435, 5.589, 19.191], [5.31, 6.483, 22.958], [3.558, 9.15, 24.061], [1.811, 5.05, 24.493], [2.772, 2.002, 18.296], [7.667, 3.464, 19.614], [0.055, 7.891, 22.477], [7.338, 8.432, 20.391], [0.076, 7.376, 20.17], [3.318, 2.319, 20.236], [5.312, 5.049, 24.487], [0.056, 2.641, 22.482], [5.852, 1.529, 18.414], [1.596, 9.244, 17.922], [5.31, 1.233, 22.963], [8.809, 2.606, 24.435], [1.806, 7.857, 24.433], [5.308, -0.203, 24.49], [1.81, -0.201, 24.491], [3.558, 0.118, 22.671], [7.058, 2.641, 22.479], [1.847, 3.682, 20.507], [7.0, 1.7, 20.153], [5.698, 10.05, 18.263], [0.084, 0.105, 20.335], [3.712, 8.119, 20.287], [2.452, 4.914, 17.531], [9.148, 3.624, 11.807], [0.058, 9.146, 24.062], [7.059, 9.145, 24.06], [8.81, -0.204, 24.492], [-0.392, 1.952, 15.509], [1.973, 6.67, 20.871], [5.25, 6.737, 20.878], [3.652, 6.224, 16.482], [4.791, 7.856, 15.95], [7.059, 0.116, 22.673], [3.528, 9.421, 15.671], [2.548, 5.221, 19.464], [8.808, 7.854, 24.429], [1.131, 1.855, 16.946], [-0.23, 3.224, 17.764], [7.06, 3.899, 24.06], [5.15, 1.504, 20.898], [8.808, 5.048, 24.489], [8.258, 5.046, 16.951], [0.059, 3.898, 24.066], [0.075, 7.93, 18.186], [5.308, 2.608, 24.431], [7.18, 2.212, 15.641], [0.059, 0.114, 22.672], [0.061, 5.363, 22.673], [1.808, 2.608, 24.437], [8.811, 6.482, 22.96], [3.55, 7.893, 22.477], [8.742, 6.537, 20.775], [3.558, 5.367, 22.672], [9.029, 1.382, 20.806], [7.176, 9.598, 16.843], [7.35, -0.195, 19.506], [1.764, 1.099, 20.881], [3.66, 9.493, 18.271], [9.952, 3.758, 20.225], [2.308, 2.925, 15.678], [0.273, 6.004, 16.743], [6.99, 7.602, 18.642], [6.314, 5.351, 19.303], [4.52, 3.001, 16.964], [3.617, 6.877, 18.744], [6.482, 9.163, 14.174], [5.018, 2.363, 12.214], [0.175, 6.494, 12.887], [5.002, 7.741, 12.263], [0.381, 0.411, 18.404], [4.277, 3.996, 19.486], [5.351, 9.22, 20.208], [6.777, 0.29, 15.353], [8.865, 3.34, 16.176], [7.087, 7.157, 16.224], [0.202, 2.674, 13.114]]}, "run_times": ["melt and quench of 2 cells with the learned potential PET-MAD, 64 runs (165 atoms): 2,073 to 5,273 s each on 4 vCPUs (AMD EPYC, Intel Xeon).", "r²SCAN relaxation, 128 runs (165 atoms): 131 to 2,076 s each on 16 vCPUs (AMD EPYC, Intel Xeon).", "HSE06 single point, 4 runs (165 atoms): 405 to 463 s each on 16 vCPUs (AMD EPYC)."]}